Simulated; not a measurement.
{"formula": "NaCrVCl6", "space_group": "P-31c", "property": "effective masses", "method": {"name": "r²SCAN+U without spin–orbit coupling or phonons, as the bare bands' conductivity masses, averaged over each edge's carriers at 300 K", "program": "The DFT code and BoltzTraP2 26.3.1"}, "notes": ["A carrier's mass is the harmonic mean over directions.", "The distance to the next band is the least at one k-point, among the states within 0.1 eV of the edge.", "A density-of-states mass is that of one band with both spins which would hold as many carriers.", "The moments are held in their order, which a real crystal may have lost at 300 K. Another order, even of nearly the same energy, can halve or double a heavy mass.", "These masses can depend strongly on the U, and with the same U two codes differed by a quarter in one of our tests. Real carriers in such a crystal may hop as small polarons, which are left out.", "The remaining notes are on the crystal's structure and ground state.", "In our tests on five chlorides and bromides, the gap in r²SCAN with a U was up to 1.5 eV too narrow.", "r²SCAN+U can choose the wrong magnetic order, or give one to a crystal that really has none."], "caution": "Some of these results are doubtful; see the notes after them.", "values": {"electron_mass_mₑ": 17, "electron_masses_by_direction_mₑ": {"in the ab plane": 18, "along c": 16}, "electron_density_of_states_mass_mₑ": 13, "effective_density_of_conduction_states_at_300_K_per_cm3": 1.2e+21, "conduction_bottom_at": "M", "distance_to_the_next_conduction_band_of_its_spin_eV": 0.0, "distance_to_the_conduction_bottom_of_the_other_spin_eV": 1.4, "hole_mass_mₑ": 32, "hole_masses_by_direction_mₑ": {"in the ab plane": 33, "along c": 29}, "hole_density_of_states_mass_mₑ": 21, "effective_density_of_valence_states_at_300_K_per_cm3": 2.5e+21, "valence_top_at": "L", "distance_to_the_next_valence_band_of_its_spin_eV": 0.0, "distance_to_the_valence_top_of_the_other_spin_eV": 2.16}, "structure": {"cell": {"a": 6.269, "c": 12.178}, "sites": [["Na", "2b", 0, 0, 0], ["Cr", "2c", "1/3", "2/3", 0.25], ["V", "2d", "2/3", "1/3", 0.25], ["Cl", "12i", 0.0137, 0.3664, 0.1385]], "relaxed_in": "r²SCAN+U (U = 1 eV on Cr and 1 eV on V)", "starting_structure": "a calculated one from the Alexandria database"}, "ground_state": {"method": "r²SCAN+U", "program": "dft", "energy_above_hull_meV_per_atom": 0, "magnetic_order": "ferromagnetic", "kind_of_order_is_decided_in_this_method": false}, "notes_on_the_results": {"notes": ["Two bands of one spin meet at the valence top, to within 5 meV.", "The gap of these bands, 1.04 eV, is well under HSE06's, 1.97, but HSE06 can overstate the gaps of such compounds, so either may be the nearer.", "The remaining notes are on the crystal's structure and ground state.", "The magnetic order is undecided, since the lowest states are too close to rank with confidence."], "on_the_method": {"known_error": "We have no test on magnets or on bands as narrow as its electrons' and holes', whose masses depend strongly on the functional and the U, and whose real carriers often hop as small polarons."}}, "run_times": {"this_property": ["r²SCAN+U single point with band energies, 5 runs (18 atoms, 144 k-points, spin-polarised): from 16 s (bands at 1 k-point) to 99 s (bands at 320 k-points) on 16 vCPUs (Intel Xeon), summing to 4.8 min.", "BoltzTraP2, band interpolation and Boltzmann transport (18 atoms, 10 bands, 67 irreducible k-points): 6 s on 4 vCPUs (AMD EPYC).", "Together these used 78 vCPU-minutes."]}}